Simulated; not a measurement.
{"formula": "MgCoGa5", "space_group": "P4/mmm", "property": "relaxed structure and formation energy", "method": {"name": "r²SCAN", "program": "dft", "known_error": "On alloys and other crystals with few anions or none in our tests, it missed measured formation enthalpies by 0.05 eV per atom and volumes by 1.5% on average. Its competing phases and elements may have used any of our builds. Put on one zero, their energies agreed within 0.13 meV per atom in nine of ten, but about one magnetic run in fifty ended in another state."}, "notes": ["A learned potential took the relaxation's first steps, and DFT finished it. No distortion of lower symmetry was looked for, except any that an order of spins or orbitals brings, so the crystal may be unstable against one.", "The hull is built from a list of measured and predicted phases of these elements, in the same method. Most of those were relaxed by a learned potential and then loosely by DFT, which in a few left the potential's cell as it was.", "In our tests the cohesive energies of 22 transition metals missed by 0.4 eV per atom on average, and a compound carries its elements' errors in proportion.", "The states at the Fermi level are averaged over about 0.1 eV.", "A label such as Ga1 counts that element's sites, in the structure's order.", "The formation energy is relative to hcp Mg, ferromagnetic fcc Co (lower in r²SCAN than its usual form) and α-Ga.", "Our list of phases has no other structure of this formula, so none was compared.", "r²SCAN puts the magnetic metals Cr, Fe and Co too low in energy beside many of their compounds, so one that has been made can seem unstable, most of all where that element is among its competing phases. In our tests, the formation energies of CoSb, Co₂P, Zr₂Co, HfCo₂, FeGe, FeSi and Cr₃Si lay about 0.1 to 0.2 eV per atom above measured ones, but those of Pt's alloys with Cr or Fe (CrPt₃, FePt, FePt₃ and Fe₃Pt) lay about as far below.", "This is the lowest state found from seven collinear starts."], "values": {"formation_energy_eV_per_atom": -0.103, "energy_above_hull_meV_per_atom": 68, "cohesive_energy_eV_per_atom": 3.05, "band_gap_eV": 0.0, "states_at_fermi_level_per_eV_per_atom": 0.39, "unenhanced_sommerfeld_coefficient_mJ_per_K2_per_mol_of_atoms": 0.93, "density_g_per_cm3": 6.41, "volume_Å3_per_atom": 15.98, "magnetic_order": "none", "dimensions_of_bonding": 3, "is_polar": false, "nearest_neighbours_Å": {"Co–Ga": 2.44, "Ga–Ga": 2.59, "Mg–Ga": 2.87}, "neighbours": {"Mg": "12 Ga (8 at 2.87 and 4 at 2.92 Å)", "Co": "8 Ga at 2.44 Å [cube]", "Ga1": "8 Ga at 2.87 Å and 4 Mg at 2.92 Å [cuboctahedron]", "Ga2": "2 Co at 2.44 Å, 7 Ga (1 at 2.59, 2 at 2.87 and 4 at 2.92 Å) and 2 Mg at 2.87 Å"}, "shortest_distances_of_other_pairs_Å": {"Mg–Co": 3.29}, "lowest_mixture_of_other_formulas": [{"formula": "Mg2Ga5", "space_group": "I4/mmm", "share_of_atoms": 0.429, "formation_energy_eV_per_atom": -0.137, "structure_is_from": "the Materials Project"}, {"formula": "CoGa3", "space_group": "P4_2/mnm", "share_of_atoms": 0.408, "formation_energy_eV_per_atom": -0.187, "structure_is_from": "the Materials Project"}, {"formula": "MgCo2Ga5", "space_group": "Pnnm", "share_of_atoms": 0.163, "formation_energy_eV_per_atom": -0.22, "structure_is_from": "our own calculations"}], "energy_above_that_mixture_meV_per_atom": 68}, "structure": {"cell": {"a": 4.125, "c": 6.572}, "sites": [["Mg", "1a", 0, 0, 0], ["Co", "1b", 0, 0, 0.5], ["Ga", "1c", 0.5, 0.5, 0], ["Ga", "4i", 0, 0.5, 0.3027]], "relaxed_in": "r²SCAN", "before_relaxation": {"source": "a calculated one from the Alexandria database", "space_group": "P4/mmm", "cell": {"a": 4.161, "c": 6.762}, "sites": [["Mg", "1a", 0, 0, 0], ["Co", "1b", 0, 0, 0.5], ["Ga", "1c", 0.5, 0.5, 0], ["Ga", "4i", 0, 0.5, 0.3039]]}}, "run_times": {"relaxation_and_ground_state": ["The learned potential PET-OMat, first guess at the structure, which DFT may not use (7 atoms): 8 s on 4 vCPUs (AMD EPYC).", "r²SCAN single point, 13 runs: from 6 s (7 atoms, 300 k-points, light settings) to 21 s (14 atoms, 150 k-points, spin-polarised, light settings) on 4 vCPUs (AMD EPYC), summing to 3.0 min.", "r²SCAN single point, 2 runs (14 atoms, 392 k-points, spin-polarised): 14 to 17 s each on 16 vCPUs (AMD EPYC).", "r²SCAN relaxation (7 atoms, 384 k-points, 9 steps): 17 s on 4 vCPUs (AMD EPYC).", "r²SCAN relaxation, 3 runs: from 8 s (7 atoms, 810 k-points, 5 steps) to 15 s (14 atoms, 392 k-points, 6 steps) on 16 vCPUs (AMD EPYC), summing to 33 s.", "r²SCAN single point with band energies (7 atoms, 384 k-points, bands at 186 k-points): 18 s on 4 vCPUs (AMD EPYC).", "Together these used 32 vCPU-minutes."]}}